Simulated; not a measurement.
{"formula": "MnZrF6", "space_group": "R-3", "property": "band gap and magnetic moments under pressure", "method": {"name": "r²SCAN+U (U = 1.7 eV on Mn), from cells of slightly less and more volume with the shape and atoms relaxed, at 0 K", "program": "dft", "known_error": "In our tests of r²SCAN on nine mostly stiff crystals without moments, the gap's dE/d ln V was on average 1.0 eV from the measured one and its dE/dP 7 meV per GPa, though a soft crystal's error per GPa can be many times that, and those tests say nothing of a magnet's slopes."}, "notes": ["The remaining notes are on the crystal's structure and ground state.", "In our tests on five chlorides and bromides, the gap in r²SCAN with a U was up to 1.5 eV too narrow. We have tested no fluoride, whose gap may be several eV too narrow.", "r²SCAN+U can choose the wrong magnetic order, or give one to a crystal that really has none."], "caution": "Some of these results are doubtful; see the notes after them.", "structure": {"cell": {"a": 5.638, "c": 14.336}, "sites": [["Mn", "3a", 0, 0, 0], ["Zr", "3b", 0, 0, 0.5], ["F", "18f", 0.0079, 0.4287, 0.2479]], "relaxed_in": "r²SCAN+U (U = 1.7 eV on Mn)", "starting_structure": "a guess, made by putting other elements into another crystal's structure, and relaxing or resizing it with learned potentials"}, "values": {"gap_slope_with_pressure_meV_per_GPa": null, "gap_slope_with_log_volume_eV": null, "least_direct_gap_slope_with_log_volume_eV": 0.44, "log_moment_slope_with_log_volume": 0.0, "hydrostatic_bulk_modulus_GPa": 4.9}, "ground_state": {"method": "r²SCAN+U", "program": "dft", "energy_above_hull_meV_per_atom": 16, "band_gap_eV": 4.74, "magnetic_order": "antiferromagnetic"}, "notes_on_the_results": {"notes": ["With 2% less and more volume (steps of 0.02 in ln V), and the shape and atoms relaxed, in the same magnetic order, the pressure changes by +0.10 and −0.10 GPa, which is a bulk modulus of 4.9 GPa. Each 1% of volume changes a by 0.54% and c by −0.08%.", "The r²SCAN+U gap changes by −10 meV when squeezed and by −2 meV when stretched. Those make no single slope, as the bottom of the conduction bands moves to another k-point when stretched. The squeezed side alone gives a dE/d ln V of 0.52 eV and the stretched side −0.11, and neither counts as a result.", "The least direct gap changes by −10 meV when squeezed and by +7 meV when stretched, so its dE/d ln V is 0.44 eV and its dE/dP is −90.1 meV per GPa.", "The integral of the spin density's size, which is 0.62 μB per atom, changes by 0.00% when squeezed and by 0.00% when stretched, so d ln m/d ln V is 0.00.", "Its elastic constants give a hydrostatic bulk modulus of 4.0 GPa instead, so the modulus and any slopes are rough.", "A slope of under 1 eV in the volume is within the method's error, so even its sign is unsure.", "The remaining notes are on the crystal's structure and ground state.", "The crystal lies 16 meV per atom above another structure of this formula, one from our own calculations in space group C2/m."]}, "run_times": {"this_property": ["r²SCAN+U relaxation in a fixed cell, 5 runs (16 atoms, 196 k-points, spin-polarised): from 12 s (1 step) to 25 s (4 steps) on 16 vCPUs (AMD EPYC), summing to 1.7 min.", "r²SCAN+U single point with band energies, 3 runs (16 atoms, 196 k-points, spin-polarised): from 15 s (bands at 44 k-points) to 15 s (bands at 25 k-points) on 16 vCPUs (AMD EPYC), summing to 45 s.", "Together these used 39 vCPU-minutes."]}}